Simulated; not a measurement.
{"formula": "Cu2Al2TeSe3", "space_group": "C2", "property": "point defect", "of": {"defect": "Al vacancy"}, "method": {"name": "r²SCAN supercell at one k-point, searched from several starting structures in PBEsol, corrected for its size, and set against HSE06's band edges", "program": "VASP 6.6.1, with our DFT code for the band edges and the permittivity, and pydefect 0.10.1 for the correction", "known_error": "This sort of defect wasn't checked systematically, but donors' levels deeper than 0.1 eV were 0.4 eV from measured ones on average, and anion vacancies' 0.6 eV; formation energies were 0.5 eV off for Schottky and Frenkel pairs, nearly all in halides, and a like calculation of neutral oxygen vacancies was 0.8 eV off."}, "notes": ["Charges from +3 to −3 were calculated, in a supercell of 48 atoms whose images lie 10.7 Å apart. There, at one mean-value k-point, away from Γ, VASP relaxed 48 defect structures with PBEsol, and then, with r²SCAN, the best at each charge that the defect held. A relaxation stops, often at its first step in the second functional, once it is predicted to gain under 4 meV more in the first or 8 meV in the second, and that gain is counted. One that runs out of steps may have up to 50 meV left. The size correction (after Kumagai and Oba) uses a static permittivity of 9.1 to 9.6 by axis.", "The band edges are HSE06's, by our DFT code, 2.1 eV apart. Aligned by the mean electrostatic potential, HSE06's valence-band top lies 0.64 eV below r²SCAN's, and its conduction-band bottom 0.06 eV above r²SCAN's, whose gap is 1.38 eV with the supercell's settings. These values leave out spin–orbit coupling, which narrows the ground state's gap by 0.04 eV. Unless it is said below, a deep level stays put while those edges move, so its depth changes by that edge's shift.", "Each charge's spin was chosen at a k-point that splits degenerate levels, and in PBEsol unless another came close there, so a higher one may be the true one.", "The remaining notes are on the crystal's structure and ground state.", "r²SCAN puts Cu's and Ag's filled d levels too high, so such a compound's gap is typically 0.6 to 1.1 eV too narrow, and can close."], "caution": "Some of these results are doubtful; see the notes after them.", "values": {"stable_charges": null, "transition_levels": null, "formation_energy_with_fermi_level_at_valence_band_top_eV": null, "formation_energy_with_fermi_level_in_mid_gap_eV": null}, "structure": {"cell": {"a": 12.59, "b": 5.707, "c": 5.71, "beta": 116.33}, "sites": [["Cu", "4c", 0.1308, 0, 0.8678], ["Al", "4c", 0.1294, 0.5241, 0.3908], ["Te", "2a", 0, 0.2559, 0], ["Se", "2b", 0, 0.7636, 0.5], ["Se", "4c", 0.25, 0.2647, 0.746]], "relaxed_in": "r²SCAN", "starting_structure": "a calculated one from the Open Quantum Materials Database"}, "ground_state": {"method": "r²SCAN", "program": "our DFT code", "energy_above_hull_meV_per_atom": 16, "magnetic_order": "none"}, "notes_on_the_results": {"notes": ["The defect's levels aren't settled, since at a charge of +1 the whole cell rearranged. Started from the same rearrangement, the perfect supercell gains nothing that matters in PBEsol, so the rearrangement is the defect's own, and reaches too far for this cell.", "The study goes on without counting those runs of the defect, so none of the numbers below is settled. As the Fermi level rises through the gap, the defect's charge goes from 0 to −1, then −2, then −3. (0/−1) lies 0.19 eV above the valence-band top and 1.90 eV below the conduction-band bottom. (−1/−2) lies 0.57 eV above the valence-band top and 1.52 eV below the conduction-band bottom. (−2/−3) lies 1.03 eV above the valence-band top and 1.06 eV below the conduction-band bottom. At a charge of 0, −1 and −2 the hole has a wide orbital made of the band's own states, so that hole's energy is counted from the valence-band top, and moves with it from r²SCAN to HSE06. But one of the defect's orbitals is on the border between those that move with their band edge and those that don't, which leaves its donor level, its acceptor level, its deepest level (between 0.57 and 1.03 eV from the nearer band edge), its formation energy and its level (−2/−3) unsettled.", "At a charge of −3, its 3 nearest Se (at first 2.42 Å away) move about 0.05 Å inwards, and its nearest Te (at first 2.60 Å away) moves about 0.2 Å inwards. At a charge of −2, with one unpaired electron and 50% of the atoms' spin on one Te, one Se and three Cu, its 3 nearest Se (at first 2.42 Å away) move about 0.05 Å inwards, and its nearest Te (at first 2.60 Å away) moves about 0.2 Å inwards. At a charge of −1, with two unpaired electrons, its 3 nearest Se (at first 2.42 Å away) move about 0.05 Å inwards, and its nearest Te (at first 2.60 Å away) moves about 0.25 Å inwards. At a charge of 0, with three unpaired electrons, its 3 nearest Se (at first 2.42 Å away) move by under 0.05 Å on average, and its nearest Te (at first 2.60 Å away) moves about 0.25 Å inwards.", "Formation energy, not settled: 2.19 eV with the Fermi level in mid-gap (3.54 eV at the valence-band top and −0.94 eV at the conduction-band bottom), under the conditions of growth that favour the defect most, with a chemical potential, counted from the element at 0 K, of −1.47 eV for Al, in equilibrium with solid CuAlSe₂ from the Materials Project, solid CuAlTe₂ from the Materials Project, solid CuTe from our own calculations and solid Al₂TeSe₂ (structure by analogy). Under the conditions that favour it least, it costs 0.41 eV more. Where the energy is below zero, the defect would form until it had moved the Fermi level. These energies put the crystal 16 meV per atom above its competing phases of other formulas, which is within the functional's error, so it is taken as level with them, which narrows the chemical potentials' range or fixes them.", "At a charge of −2 the defect can capture an electron from the conduction-band bottom, which frees 1.06 eV. Its luminescence isn't settled, since its level (−2/−3) turns on whether one of its orbitals moves with a band edge, which is in doubt, so these numbers are only for information. The atoms then move, by 1.2 amu^½ Å in mass-weighted distance, and give 0.08 eV to phonons, so the emission peaks at 0.97 eV. Of that relaxation, 0.04 eV is the correction for the cell's size, mostly for the ions' polarisation beyond it. The motion and its forces are only those within the cell. They relax too little within the cell for the phonons' energy to be told from noise, but by a classical estimate the band is 0.16 eV wide at half its height at 300 K. As it came, that energy is 29 meV, for a Huang–Rhys factor of 2.9, which is only for information. The two states' parabolas cross 2.8 eV up, which is the classical barrier to capture without light. Any error in HSE06's gap passes into these energies.", "At a charge of +1 at least one starting structure didn't settle, or rearranged the whole cell, and is left out. At a charge of −1 or above, the vacancy's holes can bond the anions around it in many ways. So further starting structures brought those anions together, or moved one towards the empty site. The most promising new structures, if any, were also relaxed in r²SCAN, and count where it finds them clearly lower. A still lower one isn't ruled out. The spin isn't settled, since with one unpaired electron the charge of 0 lies only about 0.02 eV higher than with three; and with no unpaired electrons the charge of −1 lies only about 0.04 eV higher than with two.", "These further numbers aren't settled. Another state at a charge of +1 isn't counted, since the whole cell rearranged. If it is counted, then by r²SCAN's own states, at +3, +2, +1, 0, −1, −2 and −3, (+1/0) lies 0.17 eV above the valence-band top. A carrier in a wide orbital is counted from its band edge there, and moves with it from r²SCAN to HSE06. The energy of so spread a hole depends on the cell. At its one k-point, the perfect crystal's highest filled level lies 0.17 eV below the valence-band top."]}, "run_times": {"this_property": ["Our DFT code, r²SCAN single point (8 atoms, 48 k-points): 7 s on 4 vCPUs (Intel Xeon 6975P-C).", "Our DFT code, HSE06 single point with band energies (8 atoms, 75 k-points, bands at 2 k-points): 97 s on 16 vCPUs (AMD EPYC).", "Our DFT code, r²SCAN single point with band energies (8 atoms, 5×5×5 k-mesh, bands at 4 k-points): 20 s on 4 vCPUs (AMD EPYC).", "Our DFT code, r²SCAN DFPT Γ-point phonons, permittivity and Born charges with their ground state (8 atoms, 128 k-points, further k-points of its own for the field's response): 79 s on 16 vCPUs (AMD EPYC).", "pydefect, finite-size charge corrections, 54 runs: 2 to 3 s each on 4 vCPUs, summing to 2.0 min.", "Its runs, timed or not, include those on the perfect crystal, and any on an element, but not those behind its hull of competing phases."]}}